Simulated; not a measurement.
{"formula": "Na2Sc2NpS6", "space_group": "C2/m", "property": "band gap", "method": {"name": "HSE06, without phonons or spin–orbit coupling", "program": "dft", "known_error": "We have no test on such magnets, and in our tests on four magnetic dioxides of actinides HSE06 missed the measured gap by 0.3 eV on average."}, "notes": ["Whether the gap is direct is judged in the zone of the magnetic cell, which is twice as large as the crystal's primitive cell and folds its bands.", "Spin–orbit coupling, which is left out, splits a partly filled f shell, and may change this gap markedly.", "The remaining notes are on the crystal's structure and ground state.", "A partly filled 5f shell has several states in r²SCAN, and a calculation can end in one that is up to 0.1 eV per atom above the lowest, with another gap and another ranking of the magnetic orders.", "The ground state's moments on neptunium are the spins alone, without the orbital moments that spin–orbit coupling brings. The real moments on neptunium, and their order, may be quite different, or they may vanish.", "r²SCAN puts the filled 5f levels of neptunium too high and the empty ones too low, so the real gap may be much wider than r²SCAN's.", "r²SCAN can choose the wrong magnetic order, or give one to a crystal that really has none."], "values": {"band_gap_eV": 2.91, "gap_type": "indirect", "least_direct_gap_eV": 2.98, "band_gap_with_spin_orbit_eV": null}, "structure": {"cell": {"a": 6.606, "b": 11.509, "c": 7.016, "beta": 108.36}, "sites": [["Na", "4g", 0, 0.1667, 0], ["Sc", "4h", 0, 0.3335, 0.5], ["Np", "2c", 0, 0, 0.5], ["S", "4i", 0.2692, 0, 0.2838], ["S", "8j", 0.2408, 0.1727, 0.7152]], "relaxed_in": "r²SCAN", "starting_structure": "a calculated one from the Alexandria database"}, "ground_state": {"method": "r²SCAN", "program": "dft", "energy_above_hull_meV_per_atom": 19, "band_gap_eV": 1.44, "band_gap_with_spin_orbit_eV": 1.32, "magnetic_order": "antiferromagnetic"}, "notes_on_the_results": {"notes": ["HSE06 with spin–orbit coupling isn't set up here for magnets. The change that the coupling makes in r²SCAN would leave a gap of 2.78 eV, but what it does to this partly filled shell there needn't hold in HSE06."]}, "run_times": {"this_property": ["HSE06 single point with band energies (22 atoms, 18 k-points, bands at 5 k-points, spin-polarised): 16 min on 16 vCPUs (Intel Xeon).", "HSE06 single point with band energies (22 atoms, 18 k-points, bands at 5 k-points, spin-polarised): 7.4 min on 32 vCPUs (Intel Xeon).", "PBEsol+U single point, 2 runs (22 atoms, 9 k-points, spin-polarised): 23 to 35 s each on 4 vCPUs (Intel Xeon).", "PBEsol+U single point (22 atoms, 9 k-points, spin-polarised): 63 s on 16 vCPUs (Intel Xeon).", "PBEsol+U search for the lowest filling of the orbitals (22 atoms, 9 k-points, spin-polarised, light settings): 2.1 min on 4 vCPUs (Intel Xeon).", "Together these used 8.7 vCPU-hours."]}}